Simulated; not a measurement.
{"formula": "BiAlS3", "space_group": "P2_1/c", "property": "refractive index and optical absorption", "method": {"name": "r²SCAN+rVV10 by independent particles, moved to HSE06's gap, without excitons, local fields, phonons or spin–orbit coupling", "program": "dft", "known_error": "In our tests on 54 crystals with direct gaps over 1.2 eV, it missed the refractive index measured below the gap by 3% on average, while Abbe numbers were about a quarter too high, and absorption near the edge was often only half the measured."}, "notes": ["If p, d or f levels of Bi form a band edge, spin–orbit coupling mixes them, which can brighten a weak or forbidden transition, though not one that parity forbids, and can shrink the spread between polarisations.", "The onsets share the error of HSE06's gap. In our tests on 56 compounds of Tl, Pb or Bi, HSE06 without spin–orbit coupling missed the measured gap by 0.5 eV on average, and was usually too wide.", "Coordinates of k are in the reciprocal axes of the conventional cell.", "The remaining notes are on the crystal's structure and ground state.", "Without spin–orbit coupling, the gap in r²SCAN+rVV10 of a compound of Pb, Bi or Po can be far wider than the real one, as it is in PbTe and Bi₂Te₃.", "With spin–orbit coupling a gap in r²SCAN+rVV10 is usually too narrow, so it needn't be nearer the real one than the gap without."], "caution": "Some of these results are doubtful; see the notes after them.", "values": {"refractive_index_at_long_wavelengths": 2.73, "electronic_permittivity": 7.45, "refractive_index_at_589_nm": 2.97, "refractive_index_at_589_nm_by_polarisation": {"perpendicular to the ab plane": 2.81, "along b": 2.97, "along a": 3.14}, "birefringence_at_long_wavelengths": 0.234, "birefringence_at_589_nm": 0.33, "abbe_number": 8.6, "onset_of_direct_absorption_at_1_per_μm_eV": 3.1, "onset_above_band_gap_eV": 0.26, "onset_of_direct_absorption_at_10_per_μm_eV": 3.28, "direct_absorption_at_589_nm_per_μm": 0, "efficiency_of_an_ideal_solar_cell_0.5_μm_thick_by_direct_absorption_percent": 3.2}, "structure": {"cell": {"a": 8.259, "b": 6.113, "c": 10.241, "beta": 113.94}, "sites": [["Bi", "4e", 0.2001, 0.2395, 0.2179], ["Al", "4e", 0.4157, 0.736, 0.9403], ["S", "4e", 0.1366, 0.6571, 0.7703], ["S", "4e", 0.3059, 0.0842, 0.9775], ["S", "4e", 0.4667, 0.5604, 0.1517]], "relaxed_in": "r²SCAN+rVV10", "starting_structure": "a calculated one from the Alexandria database"}, "ground_state": {"method": "r²SCAN+rVV10", "program": "dft", "energy_above_hull_meV_per_atom": 51, "magnetic_order": "none"}, "notes_on_the_results": {"notes": ["Every transition is moved up by 0.52 eV, which makes the least direct gap 3.05 eV, as in HSE06. The band gap in HSE06 is 2.84 eV, and without phonons nothing is absorbed between the two.", "The transition across r²SCAN+rVV10's least direct gap, at a point near k = (0.37, 0.35, 0.31), is weak: its Kane energy 2|p|²/m is 0.01 eV, as a mean over polarisations. The first transition at that point whose mean Kane energy is 1 eV or more lies 0.37 eV higher.", "Some polarisation reaches 1 per μm at 3.08 eV, and at 3.21 eV all of them do, a spread of 0.13 eV. The first polarisation lies along a and the last nearly perpendicular to the ab plane, 84° apart.", "Up to 10 eV, the mean ε₂, smoothed, has a peak of 12 at 4.4 eV.", "Sunlight (AM1.5G) offers 2.8 mA/cm² above the band gap of 2.84 eV, of which a film 500 nm thick on a mirror, with no reflection at its front, absorbs 1.4 by direct transitions. With only the radiative loss of a perfect absorber with that gap, a film's efficiency would be 3.2%.", "Spin–orbit coupling, which is left out, narrows the least direct gap by 0.59 eV, and may move the onsets by as much. The Abbe number would be lower, with the edge so near to blue light. A solar cell's efficiency could be far from this one."]}, "run_times": {"this_property": ["HSE06 single point with band energies (20 atoms, 24 k-points, bands at 9 k-points): 42 s on 16 vCPUs (AMD EPYC).", "r²SCAN+rVV10 single point with independent-particle optics (20 atoms, 36 k-points, 87 empty bands): 14 min on 4 vCPUs (AMD EPYC).", "r²SCAN+rVV10 single point with independent-particle optics (20 atoms, 36 k-points, 1 k-point for the optics, 39 empty bands): 19 s on 16 vCPUs (AMD EPYC).", "Together these used 72 vCPU-minutes."]}}